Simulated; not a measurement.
{"formula": "SrZnBi2", "space_group": "I4/mmm", "property": "optical response and colour of a metal", "method": {"name": "r²SCAN+rVV10", "program": "dft", "known_error": "In our tests on 21 metals, its reflectance near 633 nm missed the measured one by 4 percentage points in the median, but by 19 to 28 in copper, TiN and AuAl₂, and in an earlier test by 38 in VN."}, "notes": ["The spectrum is that of independent particles, without local fields or spin–orbit coupling. The free electrons' damping isn't calculated, but taken as 0.1 eV. The transitions between bands are smeared by 0.1 eV, and their lifetimes, which would smooth peaks and dips, are left out.", "A reflectance is a flat surface's at normal incidence, and the colour is that of its mirror reflection in daylight. They and ε are means over polarisations. The film is free-standing and has that mean ε, and the sunlight is AM1.5G. The sphere is far smaller than the wavelength, and a value for a range is a mean over photon energy. The dip is the lowest clear local minimum from 390 to 750 nm, and its place is only rough.", "The lowest plasmon is taken as the first energy at which ε₁ rises through zero with an ε₂ under 2, or under 5 if that zero is sharp. The strongest peak of energy loss can lie far higher. Over 8 eV ε₁ often grazes zero, so the plasmon can be many eV wide, and another zero could have counted. Its energy hasn't been tested against measurement."], "structure": {"cell": {"a": 4.539, "c": 22.73}, "sites": [["Sr", "4e", 0, 0, 0.1188], ["Zn", "4d", 0, 0.5, 0.25], ["Bi", "4c", 0, 0.5, 0], ["Bi", "4e", 0, 0, 0.3258]], "relaxed_in": "r²SCAN+rVV10", "starting_structure": "a calculated one from the Materials Project"}, "values": {"unscreened_plasma_energy_of_free_electrons_eV": 4.06, "least_unscreened_plasma_energy_over_polarisations_eV": 0.71, "polarisation_of_plasmon_and_onset": "across c", "lowest_plasmon_eV": 12.63, "interband_onset_eV": null, "reflectance_percent": {"450 nm": 55, "550 nm": 43, "633 nm": 36, "650 nm": 34}, "permittivity_at_633_nm": {"ε1": 11, "ε2": 8.5}, "dip_in_reflectance": {"wavelength_nm": 710, "reflectance_percent": 33}, "interband_ε2": {"0.5 eV": 23, "0.75 eV": 13, "1 eV": 5.2, "1.25 eV": 3.2, "1.5 eV": 4.3, "2 eV": 9.1, "3 eV": 19, "5 eV": 9.2}, "colour_CIELAB": {"L*": 71, "a*": -2, "b*": -12, "C*": 13}, "sunlight_absorbed_by_an_opaque_piece_percent": 48, "daylight_through_a_10_nm_film_percent": 30, "width_of_hyperbolic_range_eV": 1.12, "absorption_of_a_small_sphere_in_water_um2_per_um3": {"400 to 700 nm": 9.5, "700 to 1350 nm": 9.2}, "mean_interband_ε2_from_800_to_2500_nm": 8.4}, "ground_state": {"method": "r²SCAN+rVV10", "program": "dft", "energy_above_hull_meV_per_atom": 18, "magnetic_order": "none"}, "notes_on_the_results": {"notes": ["The free electrons' plasma energy is 4.06 eV (5.0 across c and 0.7 along c). The plasmon is given for light polarised across c, where the crystal conducts best. That polarisation's ε₁ first rises through zero at 1.58 eV, but with an ε₂ of 5.7 that is too damped to count as a plasmon. The lowest zero that is sharp, or has little loss, is the plasmon at 12.63 eV.", "Up to 8 eV, the mean ε₂ of the transitions between bands has a local peak of 23 at 2.6 eV. For light polarised across c, the ε₂ of the transitions between bands is already over 1 at 0.3 eV, the lowest energy that is looked at, so no onset is given. A clear window, in which it stays under 1 just above the plasmon, is looked for only where the plasmon lies under 5 eV.", "At 633 nm, by axis, ε is 7.8 + 7.6i across c and 19 + 10i along c. Depending on the polarisation, it reflects 32% across c and 43% along c, a contrast of 11 points.", "Between 0.5 and 5 eV, a small sphere of it in water absorbs with its most prominent peak at 1.45 eV, where its cross-section for each volume is 22 μm² per μm³ and ε is −3.8 + 4.7i for the polarisation that absorbs most. By 5 eV that cross-section has risen further, to 57. The sphere's plasmon needs ε₁ near −3.5 and a small ε₂.", "From 0.3 eV, the lowest energy that is looked at, to 1.42 eV the crystal is hyperbolic: ε₁ is negative for one polarisation and positive for another, and in both larger in size than ε₂. The loss matters least at 1.11 eV, where ε is −22 + 5.7i across c and 14 + 3.7i along c. Its upper end is set by the negative ε₁, and just beyond it ε is −4.5 + 4.6i across c.", "The remaining notes are on the crystal's structure and ground state.", "Spin–orbit coupling takes the ground state's density of states at the Fermi level from 0.16 to 0.19 per eV per atom."]}, "run_times": {"this_property": ["r²SCAN+rVV10 single point with independent-particle optics (8 atoms, 256 k-points, 74 empty bands): 15 min on 4 vCPUs (AMD EPYC)."]}}